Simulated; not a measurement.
{"formula": "K2Pb(OH)6", "space_group": "R-3", "property": "orbital make-up of the electronic states", "method": {"name": "r²SCAN, with Löwdin's projections of the states", "program": "our DFT code", "known_error": "In our tests on 61 crystals, our DFT code and VASP agreed within 0.05 eV on a centre and 1 point on a share nine times in ten, but another choice of orbitals often changes a share by 10 to 60% of itself, and typically moves a centre by 0.1 eV, or by 0.3 for an early metal's d and 0.7 for a metal's p."}, "notes": ["Our DFT code projects the states on free atoms' orbitals, made orthogonal by Löwdin's method, and our own script averages over energy, so counts and shares are approximate.", "A shell's centre is the mean energy of the middle 80% of its filled states, over all its element's atoms, and its marks are the means around their 10% and 90% points. Its count includes its share of the bonds, so a formally empty shell has one too.", "What a shell has below the lowest energy that is counted, as in the 2s bands of N, O and F, is left out, so its count can be short.", "Energies are from the valence-band top, and states are counted down to −12 eV, or −17 for K 3p and Pb 6s. A shell may have gaps between its marks, so its centre is a mean and needn't be a level. Weight in a distant band can pull a mark far out, and the centre too.", "The shares of the highest filled and the lowest empty state are means over any states that are degenerate with them. Those within 0.3 eV can differ, since a flatter band nearby can outweigh that state.", "The rest of the states lies in shells that aren't named, such as most elements' outer s, or in no orbital, as between the atoms. Most metals' empty p shells aren't projected on, so their neighbours' counts and shares take in part of that weight.", "These states are calculated without spin–orbit coupling, which would split Pb 6p.", "The remaining notes are on the crystal's structure and ground state.", "The gap in r²SCAN is typically 20 to 30% too narrow, by our tests."], "structure": {"cell": {"a": 6.641, "c": 12.839}, "sites": [["K", "6c", 0, 0, 0.2875], ["Pb", "3a", 0, 0, 0], ["O", "18f", 0.0293, 0.4472, 0.762], ["H", "18f", 0.0018, 0.449, 0.1953]], "relaxed_in": "r²SCAN", "starting_structure": "a calculated one from the Materials Project"}, "values": {"filled_shells": {"K 3p": {"electrons_per_atom": 6.0, "centre_eV": -11.06, "lower_mark_eV": -11.1, "upper_mark_eV": -11.0}, "Pb 6s": {"electrons_per_atom": 0.9, "centre_eV": -6.85, "lower_mark_eV": -7.3, "upper_mark_eV": -4.1}, "Pb 6p": {"electrons_per_atom": 1.0, "centre_eV": -3.28, "lower_mark_eV": -5.2, "upper_mark_eV": -1.6}, "O 2p": {"electrons_per_atom": 5.0, "centre_eV": -1.88, "lower_mark_eV": -5.1, "upper_mark_eV": -0.3}, "H 1s": {"electrons_per_atom": 0.3, "centre_eV": -4.66, "lower_mark_eV": -5.8, "upper_mark_eV": -3.5}}, "shares_within_0.3_eV_of_the_valence_band_top_percent": {"O 2p": 96, "the rest": 3}, "shares_within_0.3_eV_of_the_conduction_band_bottom_percent": {"O 2p": 36, "Pb 6s": 27, "H 1s": 5, "the rest": 31}, "shares_of_the_highest_filled_state_percent": {"O 2p": 97, "the rest": 3}, "shares_of_the_lowest_empty_state_percent": {"O 2p": 33, "Pb 6s": 26, "H 1s": 6, "the rest": 35}}, "ground_state": {"method": "r²SCAN", "program": "our DFT code", "energy_above_hull_meV_per_atom": 0, "magnetic_order": "none"}, "notes_on_the_results": {"notes": ["The highest energy at which K 3p holds most of the states is −10.97 eV, and the next band begins 3.45 eV above that."]}, "run_times": {"this_property": ["Our DFT code, r²SCAN single point with density of states (15 atoms, 5×5×5 k-mesh, 11×11×11 k-mesh for the density of states): 11 s on 16 vCPUs (AMD EPYC)."]}}